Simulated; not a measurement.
{"property": "XPS core-level shifts at a defect", "host": "4H-SiC", "formula": "SiC", "space_group": "P6_3mc", "defect": "P on a site of Si next to an interstitial H", "symbol": "P_Si–H_i(0)", "charge": 0, "series": ["Core-level shifts of P in 4H-SiC", "Core-level shifts of the host's atoms around a guest on a site of Si next to an interstitial H in 4H-SiC"], "method": "Every value is calculated by DFT, and not measured, in the plane-wave PAW program VASP 6.6.1. The cell has 160 sites, on a lattice from r²SCAN in our DFT code, with one mean-value k-point, a cutoff of 410 eV and the PAW files C, H, P_GW and Si_GW. The start is the lowest state of this charge in an earlier search of many sites, shapes and spins, in r²SCAN and HSE06. Its relaxation is in the meta-GGA r²SCAN, as a closed shell. That state's bonds, charges and core levels are used to choose at most three atoms, within 5.5 Å of the defect. On that structure, r²SCAN, the screened hybrid HSE06 and the GGA PBEsol give each one's binding energy as the difference of two total energies (ΔSCF), without and with a whole core hole. Its electron leaves the cell, the valence electrons relax, and the atoms and the other core electrons are held. The hole has no spin, and there is no spin–orbit coupling. Such an energy holds a constant of the PAW file, so only its shift is given, from a reference in the same supercell. Our own code aligns each cell with the perfect one by its far atoms' core levels, and takes out the potential of a charged defect's images, as Kumagai and Oba's point charges (Phys. Rev. B 89, 195205) in the crystal's calculated static permittivity. Bader charges are from critic2, with the smooth valence density summed in the whole density's basins, so they can differ from all-electron ones. The warm-ups start from neutral atoms' density, which in a charged cell draws a harmless warning from VASP's mixer (BRMIX).", "definitions": "A positive shift is to a higher binding energy. It's that between two peaks of one sample, with one Fermi level, in the limit of few defects. A defect that moves the Fermi level also moves all the peaks together, which isn't counted. A charged defect's own potential is counted, with no screening by free carriers or by a nearby defect of the other sign. The initial-state part is from the Kohn–Sham core level in the ground state, and the screening part is the rest, which is negative where the electrons screen the hole better than at the reference. The final state is the one that an SCF with a closed shell reached, and there are no satellites, widths or intensities. Few atoms lie beside a dilute defect, so a shift doesn't show that its peak could be seen. A small v is a vacancy.", "lab_check": "This method missed its lab check, whose mark was a mean miss of 25%. On 36 shifts of a host's atom with one or two known bonds changed, r²SCAN's mean miss was 0.63 eV, or 56% of the measured shifts' mean size (59% in HSE06 and 52% in PBEsol). Of the 34 that were measured at 0.3 eV or more, it gave 33 the right sign and 1 almost no shift, but it gave the smaller shift of Si–H in silicon the wrong sign. All are lines of O, C, Si, Ge or As, so no metal's line was checked, and none was measured at a lone defect in a bulk crystal. They are of the same bond at a surface, at an interface or in a film, where its strain, screening and charge differ. Our shift was too large in 13 of the 14 where our defect was charged (mostly O–H), and too small in 15 of the 22 where it was neutral. On 6 shifts between two forms of a guest, mostly in heavily doped or implanted samples, r²SCAN's mean miss was 2.55 eV (89%), with every sign right. Most of that miss is from two shifts in SiO₂ between forms of opposite charge, which it made about 2.5 times too large.", "known_error": "In our tests in r²SCAN, a cell about twice as large moved 35 shifts at 16 charged defects by a mean 0.02 eV (1.5% of their mean size) and at most 0.08, and 12 shifts at 6 neutral ones by a mean 0.04 eV (6%) and at most 0.15, at a deep defect in silicon. A cutoff of 600 eV with harder PAW files for the light elements moved 20 shifts by a mean 0.01 eV (0.7%). Like atoms' core levels in the perfect cells differ by up to 0.04 eV, and mostly by under 0.01, so a shift of under 0.1 eV means little. Searching 61 defects again, with three times the random moves, found a lower state at 7 of their 183 stable charges (4%).", "notes": ["H has no core level.", "In our tests on a few gas molecules, the frozen core of this PAW file for P made P 2p shifts about 8% larger than all-electron ΔSCF's in PySCF."], "lines": [{"line": "P 2p", "atom": "P2", "which": "the defect's own P", "neighbours_in_r²SCAN": "1 H at 1.58 Å and 4 C at 1.84 to 1.98 Å", "Bader_charge_in_r²SCAN_e": 2.11, "against": "the line of P_Si(+1) in the same crystal", "shift_eV": {"r²SCAN": -0.83, "HSE06": -0.82, "PBEsol": -0.81}, "agreement_between_methods": "The three methods agree on the sign. They span 0.02 eV, or 2% of their mean size.", "parts_in_r²SCAN_eV": {"initial_state": -0.7, "screening": -0.13}, "alignment_and_images_included_in_r²SCAN_eV": -0.33, "reference_sites_in_r²SCAN": [{"neighbours": "4 C at 1.82 Å", "Bader_charge_e": 2.33}]}, {"line": "C 1s", "atom": "C8", "which": "the C whose bonds the defect changes most, or one of several such, which is on or near a site of its own, 2.0 Å from the nearest part of the defect", "neighbours_in_r²SCAN": "3 Si at 1.90 to 1.91 Å and 1 P at 1.98 Å", "Bader_charge_in_r²SCAN_e": -2.38, "against": "the line of C on the same kind of site in the perfect crystal", "shift_eV": {"r²SCAN": 0.16, "HSE06": 0.18, "PBEsol": 0.16}, "shift_from_the_mean_line_of_all_its_sites_eV": {"r²SCAN": 0.19, "HSE06": 0.21, "PBEsol": 0.18}, "agreement_between_methods": "The three methods agree on the sign. They span 0.02 eV, or 12% of their mean size.", "parts_in_r²SCAN_eV": {"initial_state": 0.35, "screening": -0.19}, "alignment_and_images_included_in_r²SCAN_eV": 0.01, "reference_sites_in_r²SCAN": [{"share": 0.5, "neighbours": "4 Si at 1.88 to 1.90 Å", "Bader_charge_e": -2.73, "shift_from_the_mean_eV": -0.03}, {"is_this_atom's": true, "share": 0.5, "neighbours": "4 Si at 1.89 Å", "Bader_charge_e": -2.73, "shift_from_the_mean_eV": 0.03}]}, {"line": "C 1s", "atom": "C5", "which": "of the C at and around the defect, the one with the largest initial-state shift, which is on or near a site of its own, 1.8 Å from the nearest part of the defect", "neighbours_in_r²SCAN": "1 P at 1.84 Å and 3 Si at 1.89 to 1.92 Å", "Bader_charge_in_r²SCAN_e": -2.44, "against": "the line of C on the same kind of site in the perfect crystal", "shift_eV": {"r²SCAN": 0.52, "HSE06": 0.54, "PBEsol": 0.51}, "shift_from_the_mean_line_of_all_its_sites_eV": {"r²SCAN": 0.5, "HSE06": 0.51, "PBEsol": 0.48}, "agreement_between_methods": "The three methods agree on the sign. They span 0.03 eV, or 6% of their mean size.", "parts_in_r²SCAN_eV": {"initial_state": 0.63, "screening": -0.11}, "alignment_and_images_included_in_r²SCAN_eV": 0.01, "reference_sites_in_r²SCAN": [{"is_this_atom's": true, "share": 0.5, "neighbours": "4 Si at 1.88 to 1.90 Å", "Bader_charge_e": -2.73, "shift_from_the_mean_eV": -0.03}, {"share": 0.5, "neighbours": "4 Si at 1.89 Å", "Bader_charge_e": -2.73, "shift_from_the_mean_eV": 0.03}]}], "structure_in_r²SCAN": {"shape": "One H lies between the sites, with 1 P at 1.58 Å, 2 Si at 1.87 Å and 3 C at 2.13 to 2.18 Å. One P lies on a 4-fold site of Si, with 1 H at 1.58 Å and 4 C at 1.84 to 1.98 Å. Those two atoms are 1.58 Å apart. The site of Si that holds P is of kind 2 of 2, which has 4 C at 1.89 to 1.90 Å in the perfect crystal.", "largest_force_eV_per_Å": 0.03, "nearest_and_most_shifted_atoms": {"columns": "atom, x, y and z (Å from the defect's middle), Bader charge (e), and initial-state shift (eV; C 1s, P 2p and Si 2p) from its own site in the perfect crystal, or for one of the defect's own atoms from its reference", "rows": ["H1 0.641 -0.370 0.275 -0.59 –", "P2 -0.641 0.371 -0.275 +2.11 -0.70", "C3 0.704 1.394 -0.996 -2.46 +0.42", "C4 -0.852 -1.308 -0.996 -2.46 +0.43", "C5 -0.833 0.482 1.552 -2.44 +0.63", "Si6 2.221 0.437 -0.318 +2.72 +0.00", "Si7 0.735 -2.145 -0.319 +2.72 +0.01", "C8 -2.262 1.308 -0.931 -2.38 +0.35", "C9 0.726 -2.210 1.577 -2.71 +0.00", "C10 2.276 0.477 1.578 -2.71 +0.00", "C11 2.293 -1.323 -0.993 -2.72 -0.15", "Si12 -0.813 -1.323 2.192 +2.73 +0.11", "Si13 0.739 1.368 2.193 +2.73 +0.11", "Si14 2.268 -1.308 2.191 +2.73 +0.00", "Si15 0.717 3.158 -0.338 +2.74 +0.03", "Si16 0.719 1.366 -2.879 +2.75 +0.02", "C17 3.787 1.349 -0.958 -2.73 -0.11"]}, "references": {"P_Si(+1)": "One P lies on a 4-fold site of Si, with 4 C at 1.82 Å. The site of Si that holds P is of kind 1 of 2, which has 4 C at 1.88 to 1.89 Å in the perfect crystal."}, "primitive_cell_Å": ["3.0779 0.0000 0.0000", "-1.5390 2.6655 0.0000", "0.0000 0.0000 10.0772"], "supercell_matrix": [[0, 4, 0], [2, -1, -1], [-5, -2, 0]], "nearest_image_Å": 12.3}, "run_times": ["r²SCAN relaxation in VASP, with core levels and a triplet's single point, 2 runs (160 to 161 atoms): 224 to 684 s each on 16 vCPUs (AMD EPYC, Intel Xeon).", "r²SCAN relaxation of the perfect cell in VASP, with core levels and Bader charges (160 atoms): 369 s on 16 vCPUs (AMD EPYC).", "r²SCAN single point in VASP, and its Bader charges in critic2, 3 runs (160 to 161 atoms): 228 to 301 s each on 16 vCPUs (AMD EPYC).", "r²SCAN single points without a core hole and with each, in VASP, from a semilocal warm-up, 3 runs (160 to 161 atoms): 296 to 752 s each on 16 vCPUs (AMD EPYC).", "HSE06 single point without a core hole, in VASP, from a semilocal warm-up, 3 runs (160 to 161 atoms): 537 to 668 s each on 16 vCPUs (AMD EPYC).", "HSE06 single point with a core hole, in VASP, from a semilocal warm-up, 6 runs (160 to 161 atoms): 548 to 857 s each on 16 vCPUs (AMD EPYC).", "PBEsol single points without a core hole and with each, in VASP, from a semilocal warm-up, 3 runs (160 to 161 atoms): 174 to 423 s each on 16 vCPUs (AMD EPYC).", "PBEsol single point without a core hole, in VASP, from a semilocal warm-up (160 atoms): 72 s on 16 vCPUs (AMD EPYC)."]}